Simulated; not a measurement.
{"formula": "AuPaCl6", "space_group": "P-1", "property": "spin–orbit splittings at the band edges", "method": {"name": "r²SCAN with spin–orbit coupling", "program": "dft", "known_error": "In our tests on 11 semiconductors with no atom heavier than tellurium, r²SCAN's split-off energies were typically 5% under the measured ones (in Carrier and Wei, arXiv:cond-mat/0403409), while its gaps are usually too narrow, and its spin splittings have had only one test against measurement (Sakano et al., arXiv:1205.3005)."}, "notes": ["The bands, and so the gap, were made self-consistent with spin–orbit coupling, with no atom moved.", "The crystal has an inversion, which with time reversal keeps every level twofold, so no band's spins are split.", "Coordinates of k are in the reciprocal axes of the conventional cell.", "The remaining notes are on the crystal's structure and ground state.", "Few compounds of Pa have been made, so a missing competing phase is likelier than usual.", "Where empty 5f levels set the gap, that in r²SCAN+rVV10 can be far narrower than a hybrid functional's, and we haven't tested it against measurement.", "With spin–orbit coupling a gap in r²SCAN+rVV10 is usually too narrow, so it needn't be nearer the real one than the gap without."], "caution": "The crystal's structure or ground state is in some doubt; see the notes after the results.", "structure": {"cell": {"a": 6.275, "b": 6.549, "c": 6.328, "alpha": 69.75, "beta": 79.59, "gamma": 67.22}, "sites": [["Au", "1a", 0, 0, 0], ["Pa", "1e", 0.5, 0.5, 0], ["Cl", "2i", 0.1672, 0.4182, 0.2557], ["Cl", "2i", 0.2231, 0.8776, 0.7067], ["Cl", "2i", 0.5285, 0.7341, 0.2292]], "relaxed_in": "r²SCAN+rVV10", "starting_structure": "a calculated one from the Alexandria database"}, "values": {"r²SCAN_gap_without_the_coupling_eV": 2.04, "r²SCAN_gap_with_the_coupling_eV": 1.75, "valence_top_at": "zone-boundary point k = (0.5, 0.5, 0.5)", "conduction_bottom_at": "zone-boundary point k = (0.5, 0.5, 0)", "valence_spin_splitting_meV": 0, "valence_spin_splitting_coefficient_α_eV_Å": 0, "conduction_spin_splitting_meV": 0, "conduction_spin_splitting_coefficient_α_eV_Å": 0}, "ground_state": {"method": "r²SCAN+rVV10", "program": "dft", "energy_above_hull_meV_per_atom": 24, "magnetic_order": "none"}, "notes_on_the_results": {"notes": ["Without the coupling, neither edge is a threefold level that lies clear of the other bands, so no split-off energy is given.", "The remaining notes are on the crystal's structure and ground state.", "The crystal's relaxation moved far from the starting structure."]}, "run_times": {"this_property": ["r²SCAN single point (8 atoms, 48 k-points): 5 s on 4 vCPUs (AMD EPYC).", "r²SCAN single point (8 atoms, 210 k-points): 6 s on 16 vCPUs (Intel Xeon).", "r²SCAN single point with band energies (8 atoms, 48 k-points, bands at 177 k-points): 10 s on 16 vCPUs (Intel Xeon).", "r²SCAN single point with band energies (8 atoms, 48 k-points, bands at 24 k-points): 7 s on 4 vCPUs (AMD EPYC).", "r²SCAN+SOC single point with band energies (8 atoms, 48 k-points, with a search for the band edges over many further k-points): 12 s on 16 vCPUs (Intel Xeon).", "Together these used 8.3 vCPU-minutes."]}}